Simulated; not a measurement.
{"formula": "La6NiAs2", "space_group": "P-62m", "property": "plasma frequency and Fermi velocity", "method": {"name": "r²SCAN+rVV10", "program": "The DFT code and BoltzTraP2 26.3.1", "known_error": "In our tests on 28 metals, its plasma frequencies missed the measured ones by 13% in the median and were mostly too high, most of all in the magnets Fe and FeSn, at 1.7 and 2.6 times the measured."}, "notes": ["BoltzTraP2 interpolated the bands from 861 irreducible k-points. The sums over the Fermi surface are at 300 K, without spin–orbit coupling, averaged over magnetic domains. The plasma frequency is Drude's, unscreened. All electrons are taken to have one mean free path λ, which isn't calculated. Correlations that make electrons heavier are left out.", "These are the figures of the magnetic order that is given, and can change much with that order."], "caution": "The crystal's structure or ground state is in some doubt; see the notes after the results.", "structure": {"cell": {"a": 8.235, "c": 4.214}, "sites": [["La", "3f", 0.434, 0, 0], ["La", "3g", 0.7633, 0, 0.5], ["Ni", "1a", 0, 0, 0], ["As", "2d", "1/3", "2/3", 0.5]], "relaxed_in": "r²SCAN+rVV10", "starting_structure": "a calculated one from the Alexandria database"}, "values": {"plasma_frequency_eV": 1.55, "rms_fermi_velocity_1e5_m_per_s": 1.63, "resistivity_times_mean_free_path_1e-16_ohm_m2": 36.1, "lowest_plasma_frequency_eV": 1.49, "highest_plasma_frequency_eV": 1.66, "resistivity_times_mean_free_path_along_best_axis_1e-16_ohm_m2": 30.7, "resistivity_times_mean_free_path_along_worst_axis_1e-16_ohm_m2": 39.6}, "ground_state": {"method": "r²SCAN+rVV10", "program": "dft", "energy_above_hull_meV_per_atom": 52, "magnetic_order": "antiferromagnetic", "kind_of_order_is_decided_in_this_method": false}, "notes_on_the_results": {"notes": ["The plasma frequency is 1.49 eV in the ab plane and 1.66 along c, with a root mean square of 1.55. On their own k-mesh, these sums have 0.96 states per eV and atom at the Fermi level.", "The resistivity times λ is 39.6 × 10⁻¹⁶ Ω m² in the ab plane and 30.7 along c, with a harmonic mean of 36.1.", "The remaining notes are on the crystal's structure and ground state.", "The magnetic order is undecided, since the lowest states are too close to rank with confidence. DFT often gives a metal weak moments that the real one lacks, so this one's may not be real.", "In its magnetic order, a distortion strains the crystal by up to 0.4% and shifts atoms by up to 0.02 Å, which is averaged out in the structure that is given."]}, "run_times": {"this_property": ["r²SCAN+rVV10 single point with band energies, 8 runs (18 atoms, 216 k-points, spin-polarised): from 2.8 min (bands at 49 k-points) to 7.4 min (bands at 320 k-points) on 16 vCPUs (AMD EPYC), summing to 44 min.", "BoltzTraP2, band interpolation and Boltzmann transport, 4 runs (18 atoms, 24 bands): from 4 s (49 irreducible k-points) to 8 s (861 irreducible k-points) on 4 vCPUs (AMD EPYC), summing to 23 s.", "Together these used 12 vCPU-hours."]}}